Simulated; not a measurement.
{"formula": "Ba3BiSb", "space_group": "P2_1/c", "property": "electric field gradients and quadrupole couplings", "method": {"name": "r²SCAN+rVV10", "program": "dft", "known_error": "In our tests on 74 crystals, 83 quadrupole couplings of various elements lay typically 10% from the measured ones, and within 25% four times in five, though small ones can be far off."}, "notes": ["The gradients are for atoms at rest. Vzz is the tensor's principal value of largest size. A coupling is the size of eQVzz/h, for the isotope's tabulated quadrupole moment Q (Stone, IAEA, INDC(NDS)-0833, 2021, and for Bi arXiv:2503.19488). A site's number counts its element's sites in the structure's order. The gradients are calculated with harder PAW data than usual, which can change the gradients at elements other than Bi by about a tenth.", "Spin–orbit coupling is left out, which can move the gradients at and beside Bi and Sb. In our tests it moved some heavy elements' by next to nothing, and Bi's in Bi₂Se₃ by over half.", "The remaining notes are on the crystal's structure and ground state.", "Without spin–orbit coupling, a narrow gap in r²SCAN+rVV10 of a compound of Sb, Te, Hg or Tl can be too wide as well as too narrow.", "With spin–orbit coupling a gap in r²SCAN+rVV10 is usually too narrow, so it needn't be nearer the real one than the gap without."], "caution": "Some of these results are doubtful; see the notes after them.", "structure": {"cell": {"a": 10.126, "b": 9.435, "c": 9.603, "beta": 100.3}, "sites": [["Ba", "4e", 0.0599, 0.011, 0.2216], ["Ba", "4e", 0.2756, 0.111, 0.5883], ["Ba", "4e", 0.3785, 0.7049, 0.4787], ["Bi", "4e", 0.4115, 0.0659, 0.2639], ["Sb", "4e", 0.065, 0.7135, 0.0196]], "relaxed_in": "r²SCAN+rVV10", "starting_structure": "a calculated one from the Alexandria database"}, "values": {"sites": {"Ba1": {"Vzz_1e21_V_per_m2": 13.1, "asymmetry": 0.49, "isotope": "137Ba", "quadrupole_coupling_size_MHz": 74.6, "highest_NQR_line_MHz": 38.7}, "Ba2": {"Vzz_1e21_V_per_m2": 12.1, "asymmetry": 0.43, "isotope": "137Ba", "quadrupole_coupling_size_MHz": 68.9, "highest_NQR_line_MHz": 35.5}, "Ba3": {"Vzz_1e21_V_per_m2": -6.85, "asymmetry": 0.95, "isotope": "137Ba", "quadrupole_coupling_size_MHz": 39.1, "highest_NQR_line_MHz": 22.3}, "Bi": {"Vzz_1e21_V_per_m2": -10.3, "asymmetry": 0.58, "Vzz_axis": "at 14° to its shortest bond (to Ba)", "isotope": "209Bi", "quadrupole_coupling_size_MHz": 105, "highest_NQR_line_MHz": 17.0}, "Sb": {"Vzz_1e21_V_per_m2": 7.38, "asymmetry": 0.36, "isotope": "121Sb", "quadrupole_coupling_size_MHz": 96.9, "highest_NQR_line_MHz": 28.4}}}, "ground_state": {"method": "r²SCAN+rVV10", "program": "dft", "energy_above_hull_meV_per_atom": 36, "magnetic_order": "none"}, "notes_on_the_results": {"notes": ["By Löwdin's projections, Bi's p orbital along the axis of Vzz holds 1.33 electrons, and the two across it 1.32 each on average. These counts move charge from anions to cations, so they compare only between sites with like neighbours, and to about 0.03 electron. In our tests an imbalance of under 0.2 electron followed the gradient poorly.", "Where the asymmetry is near 1, Vzz's sign and axis say little."]}, "run_times": {"this_property": ["r²SCAN+rVV10 single point with electric field gradients (20 atoms, 54 k-points, 800 eV cutoff): 68 s on 16 vCPUs (AMD EPYC).", "r²SCAN+rVV10 single point (20 atoms, 54 k-points): 34 s on 16 vCPUs (AMD EPYC).", "Together these used 27 vCPU-minutes."]}}